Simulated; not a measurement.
{"formula": "NaHoNiWO6", "space_group": "P2_1", "property": "band gap and magnetic moments under pressure", "method": {"name": "r²SCAN+U (U = 2.4 eV on Ni and 3 eV on W), from cells of slightly less and more volume with the shape and atoms relaxed, at 0 K", "program": "our DFT code", "known_error": "In our tests of r²SCAN on nine mostly stiff crystals without moments, the gap's dE/d ln V was on average 1.0 eV from the measured one and its dE/dP 7 meV per GPa, though a soft crystal's error per GPa can be many times that, and those tests say nothing of a magnet's slopes; none of those tests used our PAW files with 4f in the core."}, "notes": ["The slopes leave out spin–orbit coupling, which can change them.", "The remaining notes are on the crystal's structure and ground state.", "Ho is calculated as trivalent, with its 4f electrons held in the core, so their moment and levels are left out. Its PAW file is pslibrary's, regenerated with an added f projector that was set by agreement with VASP.", "In our tests on oxides of divalent Mn or Ni, the gap in r²SCAN with a U was mostly too narrow, by up to 1.8 eV.", "With spin–orbit coupling a gap in r²SCAN+U is usually too narrow, so it needn't be nearer the real one than the gap without.", "The ground state's values with spin–orbit coupling are our DFT code's without it, plus the changes that VASP finds in r²SCAN+U, since our DFT code can't add it with our PAW files that hold 4f electrons in the core.", "r²SCAN+U can choose the wrong magnetic order, or give one to a crystal that really has none."], "caution": "Some of these results are doubtful; see the notes after them.", "structure": {"cell": {"a": 5.298, "b": 5.492, "c": 7.731, "beta": 90.11}, "sites": [["Na", "2a", 0.2458, 0, 0.0016], ["Ho", "2a", 0.2659, 0.1056, 0.5007], ["Ni", "2a", 0.2498, 0.5445, 0.7497], ["W", "2a", 0.239, 0.5394, 0.2348], ["O", "2a", 0.0565, 0.2185, 0.779], ["O", "2a", 0.0762, 0.238, 0.2167], ["O", "2a", 0.1423, 0.5039, 0.4955], ["O", "2a", 0.3293, 0.5696, 0.0095], ["O", "2a", 0.4385, 0.8193, 0.3155], ["O", "2a", 0.4649, 0.845, 0.6854]], "relaxed_in": "r²SCAN+U (U = 2.4 eV on Ni and 3 eV on W)", "starting_structure": "a calculated one from the Open Quantum Materials Database"}, "values": {"gap_slope_with_pressure_meV_per_GPa": null, "gap_slope_with_log_volume_eV": null, "least_direct_gap_slope_with_log_volume_eV": null, "log_moment_slope_with_log_volume": 0.01, "hydrostatic_bulk_modulus_GPa": 152}, "ground_state": {"method": "r²SCAN+U", "program": "our DFT code", "energy_above_hull_meV_per_atom": 8, "band_gap_eV": 3.46, "band_gap_with_spin_orbit_eV": 3.32, "magnetic_order_without_4f_moments": "antiferromagnetic"}, "notes_on_the_results": {"notes": ["With 2% less and more volume (steps of 0.02 in ln V), and the shape and atoms relaxed, in the same magnetic order, the pressure changes by +3.20 and −2.89 GPa, which is a bulk modulus of 152 GPa. Each 1% of volume changes a by 0.34%, b by 0.29% and c by 0.37%, and the angles too.", "The r²SCAN+U gap changes by −21 meV when squeezed and by +12 meV when stretched. Those make no single slope. The squeezed side alone gives a dE/d ln V of 1.04 eV and the stretched side 0.59, and neither counts as a result.", "The least direct gap changes by −20 meV when squeezed and by +11 meV when stretched. Those make no single slope. The squeezed side alone gives a dE/d ln V of 1.02 eV and the stretched side 0.56, and neither counts as a result.", "The integral of the spin density's size, which is 0.20 μB per atom, changes by −0.03% when squeezed and by +0.02% when stretched, so d ln m/d ln V is 0.01.", "The remaining notes are on the crystal's structure and ground state.", "The ground state's band edges weren't searched for again with spin–orbit coupling, so its gap with that may be too wide."]}, "run_times": {"this_property": ["Our DFT code, r²SCAN+U relaxation in a fixed cell, 9 runs (40 atoms, 96 k-points, spin-polarised): from 2.3 min (4 steps) to 3.6 min (6 steps) on 16 vCPUs (AMD EPYC), summing to 26 min.", "Our DFT code, r²SCAN+U single point with band energies, 3 runs (40 atoms, 96 k-points, bands at 36 k-points, spin-polarised): 51 to 99 s each on 16 vCPUs (AMD EPYC), summing to 4.0 min.", "Together these used 8.0 vCPU-hours."]}}